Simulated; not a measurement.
{"formula": "CsAgO", "space_group": "I4/mmm", "property": "point defect", "of": {"defect": "Ba on Cs's site"}, "method": {"name": "r²SCAN+rVV10 supercell at one k-point, searched from several starting structures in PBEsol, relaxed in VASP, given its energies by single points in our DFT code, corrected for its size, and set against HSE06's band edges", "program": "VASP 6.6.1 for the supercells' structures, with our DFT code for their energies, our DFT code for the band edges and the permittivity, and pydefect 0.10.1 for the correction", "known_error": "Twenty donors' levels were 0.15 eV from measured ones on average, but the seven deeper than 0.1 eV were 0.4 off and the worst 1.4; formation energies were 0.5 eV off for Schottky and Frenkel pairs, nearly all in halides, and a like calculation of neutral oxygen vacancies was 0.8 eV off. All those tests but the oxygen vacancies' had VASP's energies for the supercells, and not our DFT code's. The cells weren't relaxed again in our DFT code, which would usually change the energies only slightly."}, "notes": ["Charges from +1 to −1 were calculated, in a supercell of 48 atoms whose images lie 11.8 Å apart. There, at one mean-value k-point, away from Γ, VASP relaxed ten defect structures with PBEsol, and then, with r²SCAN+rVV10, the best at each charge that the defect held. A relaxation stops, often at its first step in the second functional, once it is predicted to gain under 4 meV more in the first or 8 meV in the second, and that gain is counted. One that runs out of steps may have up to 50 meV left. The size correction (after Kumagai and Oba) uses a static permittivity of 6.4 to 7.0 by axis.", "The remaining notes are on the crystal's structure and ground state.", "A measured crystal that otherwise matches it is reported with a distortion to a lower symmetry, which the calculated one lacks.", "r²SCAN+rVV10 puts Cu's and Ag's filled d levels too high, so such a compound's gap is typically 0.8 to 1.5 eV too narrow, and can close."], "caution": "Some of these results are doubtful; see the notes after them.", "values": {"host_band_gap_eV": 2.75, "stable_charges": [1, 0], "further_charges_may_be_stable": true, "transition_levels": [{"charges": "+1/0", "above_valence_band_eV": 2.62, "below_conduction_band_eV": 0.12, "kind": "shallow donor"}], "formation_energy_with_fermi_level_at_valence_band_top_eV": {"+1": -0.68, "0": 1.94}, "formation_energy_with_fermi_level_in_mid_gap_eV": 0.69, "growth_for_these_energies": {"favours_the_defect": "most", "chemical_potentials_from_elements_at_0_K_eV": {"Ba": -4.28, "Cs": -1.27}, "in_equilibrium_with": ["elemental Ag", "solid BaO from the Materials Project"]}}, "structure": {"cell": {"a": 10.131, "c": 6.129}, "sites": [["Cs", "8i", 0.3036, 0, 0], ["Ag", "8h", 0.3572, 0.3572, 0], ["O", "8j", 0.2144, 0.5, 0]], "relaxed_in": "r²SCAN+rVV10", "starting_structure": "a measured one from the Crystallography Open Database"}, "ground_state": {"method": "r²SCAN+rVV10", "program": "our DFT code", "energy_above_hull_meV_per_atom": 0, "magnetic_order": "none"}, "notes_on_the_results": {"notes": ["Aligned by the mean electrostatic potential, HSE06's valence-band top lies 0.71 eV below r²SCAN+rVV10's, and its conduction-band bottom 0.26 eV above r²SCAN+rVV10's, whose gap is 1.77 eV with the supercell's settings. Unless it is said below, a deep level stays put while those edges move, so its depth changes by that edge's shift.", "The formation energies and levels are from single points in our DFT code with r²SCAN+rVV10, at the same k-point, on the structures that VASP relaxed: the perfect cell's and the defect's at a charge of +1. The elements' energies are our DFT code's too, as the chemical potentials are. The structures, the spins, the orbitals that decide which states count and the band masses are VASP's. So are r²SCAN's own gap and band edges above.", "The level (+1/0) is shallow: no deeper state of its electron was found by a search that began in PBEsol, and a hydrogen-like model with a calculated band mass of 0.4 free-electron masses binds it by roughly 0.12 eV.", "At a charge of +1, it has 4 O at 2.57 to 2.70 Å, where Cs had 4 O at 2.95 to 3.07 Å, and lies 0.3 Å off the site.", "At a charge of −1 the extra electrons spread widely from each of the search's usual starting structures that settled in PBEsol, whose conduction band lies too low. So four distorted starting structures were relaxed again at a k-point where that band lies 0.71 eV higher. None gave a settled structure with those electrons localised in the gap. A DX centre isn't ruled out.", "O₂ is taken as no richer than at 1000 K and 1 bar, and all else is at 0 K. With the Fermi level less than 0.68 eV above the valence-band top its energy is below zero, so it would form until it had pushed the Fermi level back.", "Only the nearest neighbours are listed, so longer bonds may be left out. HSE06 often makes so wide a gap too narrow, by a few tenths of an eV or, in the widest, by over 2 eV, so levels may lie further from one edge or both than is given, and one just inside the true gap may be missed. The edges' error also passes into the formation energies of charged states, and of those with a shallow or localised carrier.", "The remaining notes are on the crystal's structure and ground state.", "The crystal's relaxation began in space group I4/m with 12 atoms in the primitive cell, and ended within 0.03 Å of the higher symmetry of space group I4/mmm.", "Learned potentials relaxed some other structures of this formula and put them higher, and DFT didn't calculate them, so one may still be lower."]}, "run_times": {"this_property": ["Our DFT code, r²SCAN single point, 2 runs (12 atoms): 8 s (32 k-points) and 17 s (160 k-points) on 4 vCPUs (AMD EPYC).", "Our DFT code, r²SCAN single point with band energies, 2 runs (12 atoms, 32 k-points): 7 s (bands at 3 k-points) and 16 s (bands at 34 k-points) on 4 vCPUs (AMD EPYC).", "Our DFT code, HSE06 single point (12 atoms, 45 k-points): 41 s on 16 vCPUs (AMD EPYC).", "Our DFT code, r²SCAN single point with band energies (12 atoms, 81 k-points, bands at 4 k-points): 13 s on 4 vCPUs (AMD EPYC).", "Our DFT code, r²SCAN DFPT Γ-point phonons, permittivity and Born charges with their ground state (12 atoms, 45 k-points, further k-points of its own for the field's response): 34 s on 16 vCPUs (AMD EPYC).", "pydefect, finite-size charge corrections, 9 runs: 2 s each on 4 vCPUs (Intel Xeon), summing to 18 s.", "Our DFT code, r²SCAN+rVV10 single point, 2 runs (48 atoms, 1 k-point): 25 s and 50 s (charged cell) on 4 vCPUs (Intel Xeon).", "Our DFT code, r²SCAN+rVV10 single point with band energies (12 atoms, 81 k-points, bands at 4 k-points): 10 s on 4 vCPUs (Intel Xeon).", "Its runs, timed or not, include those on the perfect crystal, and any on an element, but not those behind its hull of competing phases."]}}